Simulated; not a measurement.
{"formula": "SrMgAg2Ga", "space_group": "Imm2", "property": "electric field gradients and quadrupole couplings", "method": {"name": "r²SCAN", "program": "dft", "known_error": "In our tests on 74 crystals, 83 quadrupole couplings of various elements lay typically 10% from the measured ones, and within 25% four times in five, though small ones can be far off."}, "notes": ["The gradients are for atoms at rest. Vzz is the tensor's principal value of largest size. A coupling is the size of eQVzz/h, for the isotope's tabulated quadrupole moment Q (Stone, IAEA, INDC(NDS)-0833, 2021). A site's number counts its element's sites in the structure's order."], "caution": "Some of these results are doubtful; see the notes after them.", "structure": {"cell": {"a": 4.221, "b": 4.536, "c": 12.083}, "sites": [["Sr", "2a", 0, 0, 0], ["Mg", "2b", 0, 0.5, 0.2537], ["Ag", "2a", 0, 0, 0.6043], ["Ag", "2b", 0, 0.5, 0.7545], ["Ga", "2a", 0, 0, 0.3874]], "relaxed_in": "r²SCAN", "starting_structure": "a calculated one from the Alexandria database"}, "values": {"sites": {"Sr": {"Vzz_1e21_V_per_m2": 2.58, "asymmetry": 0.41, "isotope": "87Sr", "quadrupole_coupling_size_MHz": 19.1, "highest_NQR_line_MHz": 3.13}, "Mg": {"Vzz_1e21_V_per_m2": 0.64, "asymmetry": 0.25, "isotope": "25Mg", "quadrupole_coupling_size_MHz": 3.08, "highest_NQR_line_MHz": 0.912}, "Ag1": {"Vzz_1e21_V_per_m2": -7.49, "asymmetry": 0.54}, "Ag2": {"Vzz_1e21_V_per_m2": -0.89, "asymmetry": 0.72}, "Ga": {"Vzz_1e21_V_per_m2": 3.58, "asymmetry": 0.46, "Vzz_axis": "along a", "isotope": "69Ga", "quadrupole_coupling_size_MHz": 14.8, "highest_NQR_line_MHz": 7.67}}}, "ground_state": {"method": "r²SCAN", "program": "dft", "energy_above_hull_meV_per_atom": 82, "magnetic_order": "none"}, "notes_on_the_results": {"notes": ["By Löwdin's projections, Ga's p orbital along the axis of Vzz holds 0.85 electrons, and the two across it 1.02 each on average. These counts move charge from anions to cations, so they compare only between sites with like neighbours, and to about 0.03 electron. In our tests an imbalance of under 0.2 electron followed the gradient poorly.", "At Sr, Mg, Ag1 and Ag2, a coarser mesh of k-points may change the gradient by up to a quarter, or by 0.04 × 10²¹ V/m² where it is small."]}, "run_times": {"this_property": ["r²SCAN single point with electric field gradients (5 atoms, 3,600 k-points): 23 s on 16 vCPUs (AMD EPYC).", "r²SCAN single point with electric field gradients (5 atoms, 1,728 k-points): 49 s on 4 vCPUs (AMD EPYC).", "r²SCAN single point (5 atoms, 768 k-points): 29 s on 4 vCPUs (AMD EPYC).", "Together these used 11 vCPU-minutes."]}}